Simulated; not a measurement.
{"formula": "Ba2GaTaO6", "space_group": "Fm-3m", "property": "refractive index and optical absorption", "method": {"name": "r²SCAN by independent particles, moved to HSE06's gap, without excitons, local fields, phonons or spin–orbit coupling", "program": "dft", "known_error": "In our tests on 54 crystals with direct gaps over 1.2 eV, it missed the refractive index measured below the gap by 3% on average, while Abbe numbers were about a quarter too high, and absorption near the edge was often only half the measured."}, "notes": ["The onsets share the error of HSE06's gap. In our tests on 35 oxides of early transition metals to which it gave over 4 eV, HSE06's gap was always wider than the measured one, mostly an edge of absorption, by 1.0 eV on average.", "The remaining notes are on the crystal's structure and ground state.", "In a wide-gap oxide of Ti, V, Nb, Ta, Mo or W, the gap in r²SCAN is typically 0 to 15% below the measured edge of absorption, by our tests.", "With spin–orbit coupling a gap in r²SCAN is usually too narrow, so it needn't be nearer the real one than the gap without."], "caution": "Some of these results are doubtful; see the notes after them.", "structure": {"cell": {"a": 8.062}, "sites": [["Ba", "8c", 0.25, 0.25, 0.25], ["Ga", "4a", 0, 0, 0], ["Ta", "4b", 0.5, 0.5, 0.5], ["O", "24e", 0.2518, 0, 0]], "relaxed_in": "r²SCAN", "starting_structure": "a calculated one from the Alexandria database"}, "values": {"refractive_index_at_long_wavelengths": 2.06, "electronic_permittivity": 4.26, "refractive_index_at_589_nm": 2.1, "abbe_number": 39, "onset_of_direct_absorption_at_1_per_μm_eV": 5.68, "onset_above_band_gap_eV": 0.15, "onset_of_direct_absorption_at_10_per_μm_eV": 5.95, "direct_absorption_at_589_nm_per_μm": 0, "efficiency_of_an_ideal_solar_cell_0.5_μm_thick_by_direct_absorption_percent": 0.0}, "ground_state": {"method": "r²SCAN", "program": "dft", "energy_above_hull_meV_per_atom": 0, "magnetic_order": "none"}, "notes_on_the_results": {"notes": ["Every transition is moved up by 1.07 eV, which makes the least direct gap 5.52 eV, as in HSE06. That is also its band gap.", "The transition across r²SCAN's least direct gap, at Γ, is forbidden or nearly so: its Kane energy 2|p|²/m is under 0.01 eV. The first transition at that point whose mean Kane energy is 1 eV or more lies 0.28 eV higher.", "Up to 13 eV, the mean ε₂, smoothed, has peaks of 7.6 at 6.8 eV and 5.5 at 11.4 eV.", "Spin–orbit coupling, which is left out, narrows the least direct gap by 0.09 eV, and may move the onsets by as much."]}, "run_times": {"this_property": ["HSE06 single point (10 atoms, 4×4×4 k-mesh): 10 s on 16 vCPUs (AMD EPYC).", "r²SCAN single point with independent-particle optics, 2 runs (10 atoms, 5×5×5 k-mesh): 7 s (1 k-point for the optics, 33 empty bands) and 90 s (45 empty bands) on 4 vCPUs (AMD EPYC).", "Together these used 9.1 vCPU-minutes."]}}